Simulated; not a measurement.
{"material": "amorphous SiO₂/largely crystalline HfO₂ with an oxide layer of 50% Be and 50% In", "family": "dipole layers between amorphous silica and largely crystalline hafnia", "design": {"dopant": "Be", "codopant": "In", "share": 50}, "added_cations_1e14_per_cm2": {"Be": 3.63, "In": 3.63}, "method": "Learned potentials made this structure. NEP89 quenched the two films, and PET-MAD relaxed them, and then, with every mass set to 25 u, melted the middle of the stack at 5000 K, held it at 3200 K for 4.5 ps, cooled it to 1400 K in 9 ps and then to 100 K, and relaxed it. r²SCAN at 500 eV (PAW, Γ point, dipole correction) then relaxed it for up to 12 steps, towards 0.12 eV/Å. Atoms tagged 0 stayed where the potentials put them, and those tagged 2 moved as one body. The undoped stacks' and crystalline oxides' values were calculated beforehand in the DFT code, with the same PAW files. A threshold shift is the vacuum step of a blank, which is the same stack with a layer of HfO₂, less this stack's.", "check_against_measurements": "This method missed its check: for six elements, differences between mean shifts were 0.32 V off, where 0.25 was allowed and predicting no change gives 0.44. That supports a large change's direction, and not its size. The other quantities are unchecked. No measured shift was compared for Be. No measured shift was compared for In.", "limits": "There is no silicon channel, gate metal or fixed charge, and the layer was put at the interface by hand. The potentials have no explicit long-range electrostatics. PET-MAD's energies favour large dipoles more than r²SCAN's do, so it probably exaggerates differences between layers. The slab's free faces can set its gap. The melt's height is fixed by an assumed volume for each oxide, which the added thickness mostly repeats.", "note": "This is one small glass. Its step scatters from glass to glass by 0.6 to 1.2 V, depending on the layer, so only the mean of many is a prediction. A state's shares are as the DFT code divides it among the atoms, and another division would give other shares.", "zero_of_the_shifts": "The blank only adds HfO₂ to HfO₂, which should shift nothing, yet its vacuum step lies 0.26 ± 0.05 V from that of the stack with no layer, for an unknown cause. So the zero of these shifts is unsure by about that much, and those from the blank were mostly more negative than the measured ones. This layer's mean shift is negative from the blank and positive from the stack with no layer, so the calculation doesn't show which way it moves a threshold.", "threshold_shift_of_all_cells_V": {"mean": -0.078, "standard_error": 0.077, "cells": 125, "mean_from_the_stack_with_no_layer": 0.182}, "r2SCAN": {"vacuum_step_hafnia_less_silica_eV": -1.095, "slab_gap_eV": 3.267, "highest_filled_state_shares": {"O": 0.95, "Si": 0.0, "Hf": 0.05, "Be": 0.0, "In": 0.0}, "lowest_empty_state_shares": {"O": 0.53, "Si": 0.02, "Hf": 0.05, "Be": 0.01, "In": 0.4}, "threshold_shift_V": -0.833, "largest_force_left_eV_per_angstrom": 0.072, "dopants": {"Be": {"effective_coordination_number": 3.31, "oxygen_bond_angstrom": 1.596, "share_of_its_oxygens_on_Si": 0.6, "share_of_its_oxygens_on_Hf": 0.3}, "In": {"effective_coordination_number": 4.54, "oxygen_bond_angstrom": 2.113, "share_of_its_oxygens_on_Si": 0.38, "share_of_its_oxygens_on_Hf": 0.62}}, "Si_O_Si_bridges": 41, "oxygens_on_one_Si": 13, "O_O_bonds": 0}, "structure_from_the_learned_potentials": {"cell_angstrom": [10.5, 10.5, 28.0], "elements": "O O O O Si O O Si Si Si O O Si O O O O Si Si O O O O O Si Si O Si O O O O O Si Si Si O Si Si Si Si O O O O O O Si O O O O O O O O O O Si Si Si O O Si O O Si O O O Si O O O O O Hf O O Hf O O O O Hf O O O O O O O Hf O Hf O Hf O O Hf O O Hf Hf Hf Hf O Hf Hf O O Hf O O Hf O O O O O O Hf Hf O Hf O O O O O Hf Hf Hf O O Hf O Hf O O Hf O O O Be O O In O O O O Be In O Be O O Be In O In", "tags": "101101000001100010010001011001010111111110001101100101011110111010010001211112222122122111112211122211121112211212122121211121121212222212211222111111111111111111", "positions_angstrom": [[1.295, 8.797, 12.133], [8.428, 9.501, 7.254], [1.267, 2.44, 9.439], [1.749, 5.558, 14.888], [6.46, 1.243, 5.777], [0.507, 6.278, 11.963], [7.334, 5.438, 5.494], [0.918, 10.482, 6.292], [5.293, 10.36, 8.022], [8.407, 6.592, 5.953], [3.147, 2.494, 5.86], [7.773, 2.706, 13.351], [0.236, 7.799, 11.474], [2.041, 4.934, 5.831], [6.105, 4.55, 7.744], [6.341, 0.931, 7.37], [5.158, 0.081, 9.628], [0.314, 2.493, 8.104], [7.405, 8.448, 7.949], [1.978, 10.208, 9.977], [0.814, 1.424, 7.014], [8.409, 8.034, 5.122], [5.873, 8.886, 7.561], [5.014, 5.188, 9.974], [0.693, 5.272, 6.698], [7.629, 8.145, 11.065], [3.345, 9.868, 12.766], [3.574, 0.929, 5.906], [9.287, 2.164, 8.497], [5.208, 2.632, 9.302], [3.861, 0.274, 7.381], [6.751, 9.093, 12.006], [2.281, 0.068, 5.394], [1.694, 9.116, 8.911], [3.134, 5.906, 14.146], [1.655, 5.134, 11.717], [6.183, 4.561, 12.281], [1.891, 6.707, 9.206], [8.709, 2.035, 10.034], [6.976, 3.149, 12.066], [10.466, 9.683, 15.428], [7.872, 6.982, 7.445], [10.147, 10.115, 5.343], [5.003, 0.852, 5.107], [9.202, 8.197, 11.558], [2.856, 7.942, 8.765], [0.218, 3.897, 7.363], [5.905, 1.434, 10.16], [9.363, 8.43, 15.445], [9.927, 5.966, 5.927], [1.153, 6.205, 7.926], [7.178, 6.576, 10.997], [7.592, 0.254, 5.117], [3.211, 7.565, 14.037], [3.555, 4.084, 7.871], [7.465, 1.026, 9.893], [4.76, 6.818, 11.947], [7.991, 3.325, 10.764], [0.974, 2.168, 11.058], [6.264, 4.364, 6.112], [5.77, 5.806, 11.286], [0.72, 7.833, 9.81], [2.245, 5.571, 10.238], [4.898, 4.13, 8.785], [9.946, 1.573, 11.001], [6.743, 2.852, 5.663], [3.355, 4.049, 6.245], [1.002, 3.673, 11.682], [0.94, 9.397, 7.496], [4.732, 4.597, 5.557], [8.635, 9.6, 5.645], [7.623, 8.614, 9.518], [4.408, 9.686, 21.077], [7.872, 4.565, 15.647], [3.203, 9.753, 17.231], [0.443, 4.485, 18.93], [9.381, 4.437, 17.441], [7.177, 0.939, 22.837], [1.879, 9.684, 20.871], [0.637, 2.686, 22.459], [7.177, 7.942, 22.849], [0.371, 9.672, 17.078], [7.176, 4.435, 22.843], [4.734, 4.44, 22.885], [4.479, 0.935, 16.491], [4.733, 7.934, 22.888], [4.412, 2.688, 21.072], [8.241, 7.945, 19.268], [0.134, 2.765, 17.196], [8.231, 4.429, 19.126], [3.082, 2.684, 17.227], [3.596, 1.099, 14.785], [5.882, 2.687, 22.466], [9.655, 9.685, 21.08], [4.222, 4.407, 17.36], [3.018, 4.492, 19.123], [6.756, 2.624, 18.731], [4.735, 0.938, 22.888], [7.128, 6.195, 20.888], [5.88, 9.686, 22.469], [6.324, 7.898, 14.576], [3.036, 7.971, 19.209], [9.542, 1.011, 17.532], [0.632, 6.187, 22.462], [1.68, 2.668, 18.7], [1.811, 9.802, 18.737], [2.927, 0.958, 19.286], [3.294, 7.936, 21.357], [5.876, 6.187, 22.469], [0.514, 7.947, 18.943], [0.225, 6.164, 17.043], [8.541, 7.938, 21.37], [5.687, 0.945, 18.553], [7.126, 9.688, 20.884], [6.832, 6.204, 18.805], [4.411, 6.188, 21.069], [9.989, 4.44, 22.89], [5.674, 4.389, 18.85], [1.93, 7.94, 22.835], [8.214, 0.971, 19.233], [9.657, 6.19, 21.076], [1.552, 6.167, 18.848], [6.782, 9.732, 18.793], [2.804, 6.285, 17.187], [3.297, 4.438, 21.354], [2.902, 5.154, 12.713], [6.318, 0.739, 15.391], [1.884, 2.689, 20.871], [8.262, 9.694, 17.418], [1.93, 4.433, 22.828], [4.289, 7.986, 17.593], [3.299, 0.937, 21.354], [8.545, 4.438, 21.369], [9.99, 0.938, 22.888], [9.659, 2.69, 21.076], [0.635, 9.684, 22.461], [0.49, 0.921, 18.916], [8.547, 0.938, 21.366], [1.93, 0.934, 22.825], [8.22, 6.354, 17.354], [9.501, 7.931, 17.608], [1.881, 6.193, 20.875], [9.988, 7.935, 22.893], [7.132, 2.692, 20.882], [2.14, 10.142, 11.549], [5.667, 9.35, 16.972], [1.92, 1.22, 12.031], [7.191, 2.616, 15.261], [9.507, 0.518, 15.447], [5.685, 7.948, 19.085], [8.155, 2.555, 17.231], [5.539, 2.908, 16.74], [2.193, 8.788, 13.552], [7.388, 9.472, 15.425], [5.466, 6.262, 17.169], [3.02, 0.768, 13.42], [4.41, 5.258, 14.997], [5.853, 1.974, 11.686], [1.536, 6.086, 16.212], [4.999, 8.538, 12.968], [1.258, 9.514, 14.565], [6.445, 5.956, 15.208]]}, "structure_after_r2SCAN": {"cell_angstrom": [10.5, 10.5, 28.0], "elements": "O O O O Si O O Si Si Si O O Si O O O O Si Si O O O O O Si Si O Si O O O O O Si Si Si O Si Si Si Si O O O O O O Si O O O O O O O O O O Si Si Si O O Si O O Si O O O Si O O O O O Hf O O Hf O O O O Hf O O O O O O O Hf O Hf O Hf O O Hf O O Hf Hf Hf Hf O Hf Hf O O Hf O O Hf O O O O O O Hf Hf O Hf O O O O O Hf Hf Hf O O Hf O Hf O O Hf O O O Be O O In O O O O Be In O Be O O Be In O In", "tags": "101101000001100010010001011001010111111110001101100101011110111010010001211112222122122111112211122211121112211212122121211121121212222212211222111111111111111111", "positions_angstrom": [[0.988, 9.022, 12.088], [8.428, 9.501, 7.254], [1.217, 2.527, 9.463], [1.237, 5.937, 14.931], [6.46, 1.243, 5.777], [0.26, 6.441, 11.962], [7.334, 5.438, 5.494], [0.918, 10.482, 6.292], [5.293, 10.36, 8.022], [8.407, 6.592, 5.953], [3.147, 2.494, 5.86], [7.65, 2.902, 13.39], [-0.008, 7.949, 11.453], [2.041, 4.934, 5.831], [6.105, 4.55, 7.744], [6.341, 0.931, 7.37], [5.11, 0.086, 9.62], [0.314, 2.493, 8.104], [7.405, 8.448, 7.949], [1.868, 10.312, 9.969], [0.814, 1.424, 7.014], [8.409, 8.034, 5.122], [5.873, 8.886, 7.561], [4.879, 5.259, 9.927], [0.693, 5.272, 6.698], [7.406, 8.201, 11.054], [3.048, 10.089, 12.759], [3.574, 0.929, 5.906], [9.287, 2.164, 8.497], [5.206, 2.657, 9.352], [3.861, 0.274, 7.381], [6.424, 9.15, 11.875], [2.281, 0.068, 5.394], [1.607, 9.171, 8.954], [2.644, 6.2, 14.194], [1.371, 5.266, 11.764], [5.98, 4.519, 12.184], [1.755, 6.763, 9.252], [8.63, 2.055, 9.994], [6.889, 3.179, 12.034], [9.991, 10.244, 15.31], [7.872, 6.982, 7.445], [10.147, 10.115, 5.343], [5.003, 0.852, 5.107], [8.955, 8.3, 11.6], [2.761, 7.989, 8.895], [0.218, 3.897, 7.363], [5.874, 1.415, 10.172], [8.752, 9.115, 15.307], [9.927, 5.966, 5.927], [1.153, 6.205, 7.926], [6.961, 6.634, 11.005], [7.592, 0.254, 5.117], [2.755, 7.821, 13.914], [3.555, 4.084, 7.871], [7.423, 1.01, 9.856], [4.587, 6.773, 12.099], [7.89, 3.334, 10.719], [0.799, 2.327, 11.049], [6.264, 4.364, 6.112], [5.577, 5.826, 11.299], [0.554, 7.92, 9.794], [2.074, 5.667, 10.333], [4.898, 4.13, 8.785], [9.836, 1.612, 10.993], [6.743, 2.852, 5.663], [3.355, 4.049, 6.245], [0.682, 3.828, 11.647], [0.94, 9.397, 7.496], [4.732, 4.597, 5.557], [8.635, 9.6, 5.645], [7.578, 8.627, 9.509], [3.723, 10.409, 20.954], [7.399, 5.202, 15.461], [2.6, 10.471, 17.164], [-0.205, 5.206, 18.809], [8.802, 5.115, 17.317], [6.492, 1.663, 22.714], [1.194, 10.408, 20.748], [-0.048, 3.41, 22.336], [6.492, 8.666, 22.725], [-0.177, 10.2, 16.969], [6.491, 5.158, 22.72], [4.048, 5.164, 22.762], [3.948, 1.553, 16.405], [4.048, 8.658, 22.765], [3.727, 3.412, 20.949], [7.584, 8.644, 19.125], [-0.439, 3.485, 17.06], [7.599, 5.165, 18.98], [2.512, 3.327, 17.114], [3.129, 1.547, 14.671], [5.197, 3.41, 22.343], [8.97, 10.409, 20.957], [3.641, 5.034, 17.206], [2.364, 5.206, 18.963], [6.155, 3.315, 18.597], [4.05, 1.662, 22.765], [6.443, 6.918, 20.765], [5.195, 10.409, 22.346], [5.741, 8.502, 14.569], [2.372, 8.68, 19.104], [8.964, 1.706, 17.332], [-0.054, 6.91, 22.339], [1.077, 3.374, 18.559], [1.176, 10.493, 18.626], [2.262, 1.674, 19.176], [2.609, 8.66, 21.234], [5.191, 6.911, 22.346], [-0.176, 8.608, 18.878], [-0.422, 6.866, 16.882], [7.856, 8.662, 21.247], [5.059, 1.64, 18.467], [6.441, 10.411, 20.761], [6.175, 6.919, 18.699], [3.726, 6.912, 20.946], [9.304, 5.164, 22.767], [5.057, 5.078, 18.724], [1.245, 8.663, 22.712], [7.58, 1.669, 19.104], [8.972, 6.914, 20.953], [0.915, 6.886, 18.716], [6.174, 10.446, 18.665], [2.145, 7.114, 17.042], [2.612, 5.161, 21.231], [2.522, 5.265, 12.862], [5.823, 1.433, 15.334], [1.198, 3.412, 20.748], [7.669, 10.409, 17.267], [1.245, 5.157, 22.705], [3.64, 8.7, 17.499], [2.614, 1.66, 21.231], [7.86, 5.162, 21.246], [9.305, 1.662, 22.765], [8.974, 3.414, 20.953], [-0.05, 10.408, 22.338], [-0.144, 1.604, 18.728], [7.862, 1.661, 21.243], [1.245, 1.658, 22.702], [7.494, 7.086, 17.15], [8.869, 8.616, 17.486], [1.196, 6.916, 20.752], [9.303, 8.658, 22.769], [6.447, 3.416, 20.759], [1.914, 10.317, 11.535], [5.048, 10.07, 16.845], [1.747, 1.421, 12.009], [6.672, 3.295, 15.115], [9.204, 1.178, 15.327], [5.034, 8.684, 18.98], [7.591, 3.244, 17.111], [5.003, 3.559, 16.651], [1.783, 9.078, 13.543], [6.795, 10.135, 15.286], [4.809, 6.98, 17.104], [2.708, 1.056, 13.318], [3.922, 5.675, 15.108], [5.85, 1.909, 11.711], [0.924, 6.77, 16.085], [4.612, 8.683, 12.791], [0.788, 9.832, 14.51], [5.988, 6.639, 15.321]]}, "run_times": ["melt and quench of 2 cells with the learned potential PET-MAD, 64 runs (162 atoms): 2,107 to 5,176 s each on 4 vCPUs (AMD EPYC, Intel Xeon).", "r²SCAN relaxation, 128 runs (162 atoms): 114 to 849 s each on 16 vCPUs (AMD EPYC, Intel Xeon).", "HSE06 single point, 4 runs (162 atoms): 663 to 802 s each on 16 vCPUs (Intel Xeon)."]}